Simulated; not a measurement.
{"material": "amorphous SiO₂/largely crystalline HfO₂ with an oxide layer of 50% V and 50% W", "family": "dipole layers between amorphous silica and largely crystalline hafnia", "design": {"dopant": "V", "codopant": "W", "share": 50}, "added_cations_1e14_per_cm2": {"V": 3.63, "W": 3.63}, "method": "Learned potentials made this structure. NEP89 quenched the two films, and PET-MAD relaxed them, and then, with every mass set to 25 u, melted the middle of the stack at 5000 K, held it at 3200 K for 4.5 ps, cooled it to 1400 K in 9 ps and then to 100 K, and relaxed it. r²SCAN at 500 eV (PAW, Γ point, dipole correction) then relaxed it for up to 12 steps, towards 0.12 eV/Å. Atoms tagged 0 stayed where the potentials put them, and those tagged 2 moved as one body. The undoped stacks' and crystalline oxides' values were calculated beforehand in the DFT code, with the same PAW files. A threshold shift is the vacuum step of a blank, which is the same stack with a layer of HfO₂, less this stack's. Each film's order is measured by the strongest Bragg peak of its outermost 12 cations, which is 1 in a perfect crystal. With only that many atoms, even a glass has a sizeable peak by chance. They are mostly atoms that are held during the melt, so either film can be less ordered nearer the layer. A cell counts only if a chain of bonds to oxygen joins the silica to the hafnia. By our own rule, a bond is within 1.25 times the sum of two covalent radii, or 3.1 Å for Ag, Cd, Hg, Tl, Pb, Bi and Po. This test wasn't applied to the blank's cells, or to those of the check against measurements.", "check_against_measurements": "This method missed its check: for six elements, differences between mean shifts were 0.32 V off, where 0.25 was allowed and predicting no change gives 0.44. That supports a large change's direction, and not its size. The other quantities are unchecked. No measured shift was compared for V. No measured shift was compared for W.", "limits": "There is no silicon channel, gate metal or fixed charge, and the layer was put at the interface by hand. The potentials have no explicit long-range electrostatics. PET-MAD's energies favour large dipoles more than r²SCAN's do, so it probably exaggerates differences between layers. The slab's free faces can set its gap. The melt's height is fixed by an assumed volume for each oxide, which the added thickness mostly repeats.", "zero_of_the_shifts": "The blank only adds HfO₂ to HfO₂, which should shift nothing, yet its vacuum step lies 0.26 ± 0.05 V from that of the stack with no layer, for an unknown cause. So the zero of these shifts is unsure by about that much, and those from the blank were mostly more negative than the measured ones. This layer's mean shift is negative from the blank and positive from the stack with no layer, so the calculation doesn't show which way it moves a threshold.", "threshold_shift_of_all_cells_V": {"mean": -0.227, "standard_error": 0.069, "cells": 107, "mean_from_the_stack_with_no_layer": 0.031}, "r2SCAN": {"vacuum_step_hafnia_less_silica_eV": -1.514, "slab_gap_eV": 2.383, "highest_filled_state_shares": {"O": 0.95, "Si": 0.0, "Hf": 0.05, "V": 0.0, "W": 0.0}, "lowest_empty_state_shares": {"O": 0.25, "Si": 0.01, "Hf": 0.01, "V": 0.66, "W": 0.07}, "threshold_shift_V": 0.014, "largest_force_left_eV_per_angstrom": 0.083, "dopants": {"V": {"effective_coordination_number": 3.74, "oxygen_bond_angstrom": 1.722, "share_of_its_oxygens_on_Si": 0.12, "share_of_its_oxygens_on_Hf": 0.5}, "W": {"effective_coordination_number": 4.74, "oxygen_bond_angstrom": 1.854, "share_of_its_oxygens_on_Si": 0.1, "share_of_its_oxygens_on_Hf": 0.65}}, "strongest_Bragg_peak_of_the_outermost": {"Hf": 1.0, "Si": 0.39}, "fewest_bonds_to_cut_to_part_the_films": 4, "Si_O_Si_bridges": 46, "oxygens_on_one_Si": 4, "O_O_bonds": 0}, "structure_from_the_learned_potentials": {"cell_angstrom": [10.5, 10.5, 30.0], "elements": "O Si O O O O Si O O O Si O O O Si O O Si O Si O Si O O O Si O Si Si O Si Si O O O O Si O O O O O Si O O O O O Si Si Si Si O O O O O O O O Si O O Si Si Si O O Si O Si O O Hf O Hf Hf Hf Hf O Hf O Hf Hf O O Hf O Hf O Hf O Hf O O Hf O O O Hf O Hf O O O O O O O O O O Hf O O O O O O O O O O O Hf Hf Hf O Hf O O Hf O O O O Hf O Hf O Hf O O O O V W O O O O O O O O O O O V O O O O O O V V O O O O W W W", "tags": "010100001001101001000101011101000010001111011110110101011011111010010011112211221221121212112222111112212221122121222111122212211112121112222121111111111111111111111111111111", "positions_angstrom": [[2.121, 7.28, 5.033], [6.251, 9.302, 9.595], [10.264, 1.556, 7.768], [5.237, 3.765, 15.766], [2.691, 8.242, 7.522], [8.355, 8.876, 6.587], [4.831, 10.38, 5.916], [0.05, 10.174, 5.807], [4.659, 3.882, 10.56], [6.27, 8.581, 8.155], [0.687, 0.964, 6.544], [2.122, 9.353, 10.88], [1.312, 2.51, 9.792], [10.127, 7.461, 5.404], [1.038, 8.689, 11.884], [0.096, 8.623, 7.82], [5.405, 4.219, 6.183], [4.813, 5.405, 9.945], [1.073, 3.748, 7.373], [0.381, 2.865, 8.527], [3.674, 9.359, 5.338], [8.905, 3.734, 10.395], [3.021, 3.514, 5.51], [7.381, 8.653, 15.453], [0.8, 4.905, 5.049], [5.258, 3.184, 11.929], [4.232, 2.192, 20.717], [3.024, 1.586, 13.05], [0.868, 6.426, 5.616], [5.922, 6.2, 10.798], [1.425, 3.586, 5.797], [3.498, 0.993, 8.139], [4.831, 1.484, 5.442], [4.603, 10.494, 7.509], [6.565, 0.396, 9.437], [6.742, 6.724, 6.425], [9.913, 8.779, 6.357], [4.023, 2.496, 7.741], [3.396, 0.788, 9.708], [1.503, 4.724, 11.197], [8.38, 0.522, 11.319], [8.294, 5.12, 10.883], [6.857, 8.356, 6.669], [3.429, 6.178, 10.238], [1.536, 7.154, 12.089], [9.748, 3.905, 9.04], [7.47, 8.713, 10.513], [1.055, 6.288, 7.235], [1.92, 6.228, 10.795], [7.024, 5.552, 11.778], [1.317, 7.613, 8.125], [8.506, 9.417, 11.566], [0.813, 2.128, 5.394], [10.039, 8.918, 11.338], [2.126, 0.716, 7.287], [3.669, 0.337, 12.251], [1.719, 2.256, 12.363], [6.137, 9.443, 5.673], [7.731, 2.709, 10.003], [1.159, 7.053, 9.623], [3.551, 10.118, 10.811], [9.925, 3.156, 11.526], [4.132, 2.782, 13.047], [5.452, 5.758, 6.796], [7.174, 1.335, 10.6], [3.242, 7.932, 6.005], [4.287, 6.706, 6.189], [4.801, 9.185, 10.362], [4.372, 2.923, 6.198], [5.309, 5.519, 8.403], [1.024, 3.179, 11.256], [7.574, 6.669, 12.773], [3.27, 7.724, 19.065], [6.475, 9.45, 17.246], [2.628, 3.464, 22.946], [4.379, 4.878, 23.432], [4.451, 6.006, 19.741], [9.551, 3.34, 20.76], [4.378, 10.125, 23.445], [6.133, 5.99, 23.152], [6.061, 8.596, 20.861], [9.627, 3.46, 22.95], [0.878, 4.875, 23.432], [9.39, 1.879, 17.046], [9.772, 10.096, 19.509], [2.628, 0.738, 23.15], [7.768, 6.067, 19.62], [4.377, 8.751, 24.917], [9.658, 8.562, 20.888], [7.874, 3.502, 24.905], [2.794, 8.747, 20.818], [10.23, 8.902, 15.688], [9.629, 2.209, 24.534], [2.628, 8.712, 22.962], [4.375, 3.506, 24.903], [0.88, 10.123, 23.445], [5.462, 0.73, 16.626], [7.83, 7.416, 21.104], [9.864, 4.71, 19.181], [3.142, 7.562, 17.056], [4.132, 2.873, 17.894], [7.88, 4.876, 23.435], [0.878, 6.31, 24.963], [8.069, 0.39, 17.46], [4.379, 1.067, 24.962], [6.126, 3.465, 22.948], [6.126, 8.713, 22.962], [6.341, 9.848, 19.217], [0.901, 9.753, 21.36], [0.879, 1.065, 24.964], [0.881, 3.504, 24.903], [6.113, 7.207, 19.319], [2.629, 7.456, 24.541], [4.396, 7.353, 21.245], [7.884, 6.309, 24.966], [9.628, 0.732, 23.154], [6.131, 0.738, 23.152], [0.756, 4.558, 21.284], [9.203, 2.223, 19.04], [5.474, 8.506, 13.186], [6.122, 4.701, 19.562], [9.63, 5.988, 23.148], [9.627, 8.709, 22.961], [4.378, 6.311, 24.961], [5.967, 3.145, 20.816], [7.877, 10.123, 23.447], [6.129, 2.213, 24.533], [1.076, 9.401, 13.384], [2.665, 3.34, 20.872], [8.2, 8.161, 17.74], [8.089, 4.727, 21.197], [2.629, 2.214, 24.531], [2.304, 10.198, 19.327], [2.627, 5.99, 23.147], [0.715, 1.12, 17.886], [9.823, 3.751, 16.427], [7.904, 0.679, 19.62], [7.879, 1.064, 24.967], [9.63, 7.456, 24.541], [0.879, 8.751, 24.917], [6.13, 7.459, 24.543], [1.258, 6.521, 17.889], [7.874, 8.75, 24.919], [6.094, 6.481, 14.758], [8.081, 9.137, 13.093], [8.339, 4.569, 16.028], [0.779, 5.908, 19.485], [4.86, 8.456, 16.807], [2.503, 4.948, 19.546], [6.312, 4.27, 12.504], [8.064, 4.34, 14.503], [4.402, 5.874, 17.684], [5.987, 1.774, 11.608], [9.112, 6.373, 15.864], [1.158, 7.244, 20.746], [6.368, 2.06, 18.951], [7.786, 2.121, 21.093], [2.182, 9.279, 16.21], [8.862, 7.979, 16.2], [4.41, 9.867, 21.33], [6.932, 5.454, 17.013], [1.033, 2.038, 20.468], [10.43, 0.932, 15.43], [7.497, 2.914, 16.695], [4.332, 4.63, 21.343], [6.842, 7.969, 13.734], [0.877, 0.539, 19.45], [2.456, 0.914, 14.448], [9.645, 7.051, 19.498], [7.922, 9.887, 21.285], [3.592, 6.295, 15.493], [5.235, 5.554, 16.019], [5.657, 2.384, 17.254], [1.139, 10.165, 15.054]]}, "structure_after_r2SCAN": {"cell_angstrom": [10.5, 10.5, 30.0], "elements": "O Si O O O O Si O O O Si O O O Si O O Si O Si O Si O O O Si O Si Si O Si Si O O O O Si O O O O O Si O O O O O Si Si Si Si O O O O O O O O Si O O Si Si Si O O Si O Si O O Hf O Hf Hf Hf Hf O Hf O Hf Hf O O Hf O Hf O Hf O Hf O O Hf O O O Hf O Hf O O O O O O O O O O Hf O O O O O O O O O O O Hf Hf Hf O Hf O O Hf O O O O Hf O Hf O Hf O O O O V W O O O O O O O O O O O V O O O O O O V V O O O O W W W", "tags": "010100001001101001000101011101000010001111011110110101011011111010010011112211221221121212112222111112212221122121222111122212211112121112222121111111111111111111111111111111", "positions_angstrom": [[2.121, 7.28, 5.033], [6.376, 9.34, 9.589], [10.264, 1.556, 7.768], [5.743, 3.994, 16.092], [2.691, 8.242, 7.522], [8.355, 8.876, 6.587], [4.831, 10.38, 5.916], [0.05, 10.174, 5.807], [4.822, 3.936, 10.594], [6.27, 8.581, 8.155], [0.687, 0.964, 6.544], [2.301, 9.345, 10.961], [1.339, 2.512, 9.776], [10.127, 7.461, 5.404], [1.204, 8.747, 11.986], [0.096, 8.623, 7.82], [5.405, 4.219, 6.183], [4.905, 5.456, 9.968], [1.073, 3.748, 7.373], [0.381, 2.865, 8.527], [3.674, 9.359, 5.338], [9.0, 3.801, 10.443], [3.021, 3.514, 5.51], [7.832, 8.914, 15.569], [0.8, 4.905, 5.049], [5.439, 3.269, 11.963], [4.905, 2.518, 21.081], [3.218, 1.683, 13.02], [0.868, 6.426, 5.616], [6.061, 6.256, 10.759], [1.425, 3.586, 5.797], [3.498, 0.993, 8.139], [4.831, 1.484, 5.442], [4.603, 10.494, 7.509], [6.66, 0.45, 9.445], [6.742, 6.724, 6.425], [9.913, 8.779, 6.357], [4.023, 2.496, 7.741], [3.446, 0.785, 9.706], [1.59, 4.748, 11.175], [8.532, 0.596, 11.268], [8.447, 5.206, 10.953], [6.857, 8.356, 6.669], [3.533, 6.226, 10.323], [1.615, 7.177, 12.127], [9.802, 3.946, 9.061], [7.642, 8.785, 10.482], [1.055, 6.288, 7.235], [2.001, 6.267, 10.821], [7.147, 5.665, 11.793], [1.317, 7.613, 8.125], [8.673, 9.499, 11.545], [0.813, 2.128, 5.394], [10.218, 9.007, 11.404], [2.126, 0.716, 7.287], [3.861, 0.437, 12.225], [1.884, 2.297, 12.334], [6.137, 9.443, 5.673], [7.808, 2.8, 10.037], [1.242, 7.067, 9.631], [3.692, 10.153, 10.828], [10.028, 3.19, 11.551], [4.296, 2.894, 13.065], [5.452, 5.758, 6.796], [7.29, 1.396, 10.601], [3.242, 7.932, 6.005], [4.287, 6.706, 6.189], [4.957, 9.229, 10.408], [4.372, 2.923, 6.198], [5.309, 5.519, 8.403], [1.124, 3.2, 11.246], [7.631, 6.821, 12.777], [3.895, 8.05, 19.386], [7.093, 9.778, 17.488], [3.308, 3.794, 23.252], [5.058, 5.208, 23.738], [5.116, 6.341, 20.048], [10.216, 3.647, 21.066], [5.057, 10.455, 23.751], [6.812, 6.32, 23.458], [6.736, 8.917, 21.165], [10.306, 3.79, 23.256], [1.557, 5.205, 23.738], [10.02, 2.167, 17.344], [10.438, 10.419, 19.797], [3.307, 1.068, 23.455], [8.45, 6.388, 19.98], [5.056, 9.081, 25.223], [10.336, 8.892, 21.187], [8.554, 3.832, 25.211], [3.471, 9.096, 21.114], [10.68, 8.984, 15.758], [10.308, 2.539, 24.84], [3.307, 9.042, 23.268], [5.054, 3.836, 25.209], [1.559, 10.454, 23.751], [6.042, 1.057, 16.984], [8.51, 7.737, 21.444], [10.512, 5.044, 19.497], [3.74, 7.882, 17.355], [4.733, 3.192, 18.321], [8.56, 5.206, 23.741], [1.557, 6.64, 25.269], [8.704, 0.696, 17.738], [5.058, 1.397, 25.268], [6.805, 3.796, 23.254], [6.805, 9.043, 23.268], [7.044, 10.11, 19.476], [1.575, 10.104, 21.65], [1.558, 1.396, 25.27], [1.56, 3.834, 25.209], [6.792, 7.505, 19.653], [3.308, 7.787, 24.847], [5.061, 7.684, 21.55], [8.563, 6.64, 25.272], [10.307, 1.063, 23.46], [6.81, 1.068, 23.458], [1.412, 4.902, 21.586], [9.836, 2.554, 19.327], [5.679, 8.664, 13.476], [6.798, 5.008, 19.861], [10.309, 6.318, 23.454], [10.306, 9.039, 23.267], [5.058, 6.641, 25.267], [6.644, 3.473, 21.136], [8.556, 10.453, 23.753], [6.808, 2.544, 24.839], [1.34, 9.485, 13.463], [3.344, 3.664, 21.182], [8.752, 8.392, 17.855], [8.751, 5.037, 21.525], [3.308, 2.544, 24.837], [2.972, 10.557, 19.616], [3.306, 6.32, 23.453], [1.353, 1.493, 18.206], [10.373, 3.976, 16.51], [8.553, 0.991, 19.912], [8.558, 1.394, 25.273], [10.309, 7.786, 24.847], [1.558, 9.081, 25.223], [6.81, 7.789, 24.849], [1.896, 6.83, 18.209], [8.553, 9.08, 25.225], [6.587, 6.688, 14.999], [8.257, 9.264, 13.087], [8.85, 4.75, 16.179], [1.434, 6.236, 19.813], [5.428, 8.828, 17.143], [3.15, 5.284, 19.87], [6.471, 4.379, 12.547], [8.445, 4.421, 14.697], [5.021, 6.219, 17.998], [6.158, 1.844, 11.67], [9.491, 6.538, 15.9], [1.778, 7.586, 21.063], [6.985, 2.333, 19.299], [8.466, 2.435, 21.404], [2.645, 9.461, 16.321], [9.267, 8.153, 16.271], [5.092, 10.197, 21.616], [7.455, 5.7, 17.24], [1.679, 2.382, 20.783], [10.956, 1.031, 15.764], [8.077, 3.222, 17.069], [5.004, 4.96, 21.64], [7.098, 8.122, 13.864], [1.534, 0.879, 19.756], [2.762, 1.028, 14.453], [10.282, 7.41, 19.767], [8.588, 10.216, 21.581], [4.138, 6.58, 15.838], [5.785, 5.792, 16.328], [6.236, 2.699, 17.63], [1.548, 10.256, 15.16]]}, "notes_on_the_results": {"note": "This is one small cell. Its step scatters from cell to cell by 0.6 to 1.2 V, depending on the layer, so only the mean of many is a prediction. A state's shares are as the DFT code divides it among the atoms, and another division would give other shares. In 26 of the 107 cells in the mean, cutting 3 bonds or fewer would part the two films. The other 81 have a mean shift of −0.27 ± 0.08 V."}, "run_times": ["melt and quench of 2 cells with the learned potential PET-MAD, 64 runs (174 atoms): 2,150 to 5,982 s each on 4 vCPUs (AMD EPYC, Intel Xeon).", "r²SCAN relaxation, 128 runs (174 atoms): 134 to 1,128 s each on 16 vCPUs (AMD EPYC, Intel Xeon).", "HSE06 single point (174 atoms): 727 s on 16 vCPUs (AMD EPYC)."]}